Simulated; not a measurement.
{"series": "Ions by the loss of OMe from Mo(OMe)X, in the gas", "what_changes": "the ligand X", "about": "These values are gathered from the members' own records, and the series may have further members that aren't given here. A pair of members is compared in the methods that have both. The methods disagree on it if two put it in opposite orders, each by more than any stated margin, and it's otherwise too close to tell if one is within that margin. Signs are counted likewise. A percentage is null where the mean size is within the margin. Agreement between methods doesn't show that they're right.", "quantities": [{"quantity": "the threshold at 0 K of dissociative attachment, with the electron on what is lost, in eV", "methods_and_checks": ["A threshold is the least energy that an electron has to bring for the parts at rest, with no barrier or resonance calculated, and a negative one means that the step gives out energy. Single points in PySCF, in a triple-zeta basis with diffuse functions (quadruple zeta for CCSD(T)), on ωB97X-D3(BJ) structures, with a shared spin–orbit shift and, unless the value is vertical, zero-point energy. A member may never have been made. Each ion has the lowest form that any start reached. Other isomers weren't searched for, and may lie lower. Thresholds of attachment aren't checked against measurements."], "members": [{"member": "e⁻ + MoCp(OMe) → MoCp + OCH3⁻ (X = Cp)", "ωB97M-V": 3.38, "PBE0-D3(BJ)": 3.36, "r²SCAN-D4": 3.31, "B2GP-PLYP-D3(BJ)": 3.63, "CCSD(T)": 3.55}, {"member": "e⁻ + MoCl(OMe) → MoCl + OCH3⁻ (X = Cl)", "ωB97M-V": 2.04, "PBE0-D3(BJ)": 2.03, "r²SCAN-D4": 2.07, "B2GP-PLYP-D3(BJ)": 2.17, "CCSD(T)": 2.12}], "agreement": {"margin": 0.05, "all methods": {"on_each_member's_sign": {"agree": 2, "disagree": 0}, "on_each_pair's_order": {"agree": 1, "disagree": 0}}, "PBE0-D3(BJ) against ωB97M-V": {"on_each_member's_sign": {"agree": 2, "disagree": 0}, "on_each_pair's_order": {"agree": 1, "disagree": 0}, "mean_difference": -0.015, "mean_absolute_difference_as_percent_of_the_mean_size": 0.6, "mean_absolute_difference_in_changes_between_members_as_percent_of_their_mean_size": 0.7}, "r²SCAN-D4 against ωB97M-V": {"on_each_member's_sign": {"agree": 2, "disagree": 0}, "on_each_pair's_order": {"agree": 1, "disagree": 0}, "mean_difference": -0.02, "mean_absolute_difference_as_percent_of_the_mean_size": 1.8, "mean_absolute_difference_in_changes_between_members_as_percent_of_their_mean_size": 7.5}, "B2GP-PLYP-D3(BJ) against ωB97M-V": {"on_each_member's_sign": {"agree": 2, "disagree": 0}, "on_each_pair's_order": {"agree": 1, "disagree": 0}, "mean_difference": 0.19, "mean_absolute_difference_as_percent_of_the_mean_size": 7.0, "mean_absolute_difference_in_changes_between_members_as_percent_of_their_mean_size": 9.0}, "CCSD(T) against ωB97M-V": {"on_each_member's_sign": {"agree": 2, "disagree": 0}, "on_each_pair's_order": {"agree": 1, "disagree": 0}, "mean_difference": 0.125, "mean_absolute_difference_as_percent_of_the_mean_size": 4.6, "mean_absolute_difference_in_changes_between_members_as_percent_of_their_mean_size": 6.7}}}, {"quantity": "the threshold at 0 K of dissociative ionisation, in eV", "methods_and_checks": ["A threshold is the least energy that an electron has to bring for the parts at rest, with no barrier or resonance calculated, and a negative one means that the step gives out energy. Single points in PySCF, in a triple-zeta basis with diffuse functions (quadruple zeta for CCSD(T)), on ωB97X-D3(BJ) structures, with a shared spin–orbit shift and, unless the value is vertical, zero-point energy. A member may never have been made. Each ion has the lowest form that any start reached. Other isomers weren't searched for, and may lie lower. The check that follows covers only the members that are marked as within it. On 16 measured thresholds of dissociative ionisation (of halomethanes, three hydrides and three carbonyls), ωB97M-V is off by a mean of 0.25 eV (2.1%), which passes the limit of 3% that was set beforehand, as do its trends."], "members": [{"member": "e⁻ + MoCp(OMe) → MoCp⁺ + OCH3 + 2 e⁻ (X = Cp)", "ωB97M-V": 10.59, "PBE0-D3(BJ)": 10.52, "r²SCAN-D4": 10.63, "B2GP-PLYP-D3(BJ)": 10.76, "CCSD(T)": 10.86}, {"member": "e⁻ + MoCl(OMe) → MoCl⁺ + OCH3 + 2 e⁻ (X = Cl)", "ωB97M-V": 11.5, "PBE0-D3(BJ)": 11.54, "r²SCAN-D4": 11.77, "B2GP-PLYP-D3(BJ)": 11.7, "CCSD(T)": 11.81}], "agreement": {"margin": 0.05, "all methods": {"on_each_member's_sign": {"agree": 2, "disagree": 0}, "on_each_pair's_order": {"agree": 1, "disagree": 0}}, "PBE0-D3(BJ) against ωB97M-V": {"on_each_member's_sign": {"agree": 2, "disagree": 0}, "on_each_pair's_order": {"agree": 1, "disagree": 0}, "mean_difference": -0.015, "mean_absolute_difference_as_percent_of_the_mean_size": 0.5, "mean_absolute_difference_in_changes_between_members_as_percent_of_their_mean_size": 12.1}, "r²SCAN-D4 against ωB97M-V": {"on_each_member's_sign": {"agree": 2, "disagree": 0}, "on_each_pair's_order": {"agree": 1, "disagree": 0}, "mean_difference": 0.155, "mean_absolute_difference_as_percent_of_the_mean_size": 1.4, "mean_absolute_difference_in_changes_between_members_as_percent_of_their_mean_size": 25.3}, "B2GP-PLYP-D3(BJ) against ωB97M-V": {"on_each_member's_sign": {"agree": 2, "disagree": 0}, "on_each_pair's_order": {"agree": 1, "disagree": 0}, "mean_difference": 0.185, "mean_absolute_difference_as_percent_of_the_mean_size": 1.7, "mean_absolute_difference_in_changes_between_members_as_percent_of_their_mean_size": 3.3}, "CCSD(T) against ωB97M-V": {"on_each_member's_sign": {"agree": 2, "disagree": 0}, "on_each_pair's_order": {"agree": 1, "disagree": 0}, "mean_difference": 0.29, "mean_absolute_difference_as_percent_of_the_mean_size": 2.6, "mean_absolute_difference_in_changes_between_members_as_percent_of_their_mean_size": 4.4}}}, {"quantity": "the threshold at 0 K of dissociative attachment, with the electron on what remains, in eV", "methods_and_checks": ["A threshold is the least energy that an electron has to bring for the parts at rest, with no barrier or resonance calculated, and a negative one means that the step gives out energy. Single points in PySCF, in a triple-zeta basis with diffuse functions (quadruple zeta for CCSD(T)), on ωB97X-D3(BJ) structures, with a shared spin–orbit shift and, unless the value is vertical, zero-point energy. A member may never have been made. Each ion has the lowest form that any start reached. Other isomers weren't searched for, and may lie lower. Thresholds of attachment aren't checked against measurements."], "members": [{"member": "e⁻ + MoCp(OMe) → MoCp⁻ + OCH3 (X = Cp)", "ωB97M-V": 3.9, "PBE0-D3(BJ)": 3.76, "r²SCAN-D4": 3.64, "B2GP-PLYP-D3(BJ)": 4.18, "CCSD(T)": 3.97}, {"member": "e⁻ + MoCl(OMe) → MoCl⁻ + OCH3 (X = Cl)", "note": "The quintet of MoCl⁻ lies too close to its septet to be sure of its spin.", "ωB97M-V": 2.38, "PBE0-D3(BJ)": 2.27, "r²SCAN-D4": 2.28, "B2GP-PLYP-D3(BJ)": 2.59, "CCSD(T)": 2.44}], "agreement": {"margin": 0.05, "all methods": {"on_each_member's_sign": {"agree": 2, "disagree": 0}, "on_each_pair's_order": {"agree": 1, "disagree": 0}}, "PBE0-D3(BJ) against ωB97M-V": {"on_each_member's_sign": {"agree": 2, "disagree": 0}, "on_each_pair's_order": {"agree": 1, "disagree": 0}, "mean_difference": -0.125, "mean_absolute_difference_as_percent_of_the_mean_size": 4.0, "mean_absolute_difference_in_changes_between_members_as_percent_of_their_mean_size": 2.0}, "r²SCAN-D4 against ωB97M-V": {"on_each_member's_sign": {"agree": 2, "disagree": 0}, "on_each_pair's_order": {"agree": 1, "disagree": 0}, "mean_difference": -0.18, "mean_absolute_difference_as_percent_of_the_mean_size": 5.7, "mean_absolute_difference_in_changes_between_members_as_percent_of_their_mean_size": 10.5}, "B2GP-PLYP-D3(BJ) against ωB97M-V": {"on_each_member's_sign": {"agree": 2, "disagree": 0}, "on_each_pair's_order": {"agree": 1, "disagree": 0}, "mean_difference": 0.245, "mean_absolute_difference_as_percent_of_the_mean_size": 7.8, "mean_absolute_difference_in_changes_between_members_as_percent_of_their_mean_size": 4.6}, "CCSD(T) against ωB97M-V": {"on_each_member's_sign": {"agree": 2, "disagree": 0}, "on_each_pair's_order": {"agree": 1, "disagree": 0}, "mean_difference": 0.065, "mean_absolute_difference_as_percent_of_the_mean_size": 2.1, "mean_absolute_difference_in_changes_between_members_as_percent_of_their_mean_size": 0.7}}}]}